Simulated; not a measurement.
{"formula": "LaCuAu4In2", "space_group": "R-3m", "property": "relaxed structure and formation energy", "method": {"name": "r²SCAN", "program": "dft", "known_error": "On alloys and other crystals with few anions or none in our tests, it missed measured formation enthalpies by 0.05 eV per atom and volumes by 1.5% on average. Its competing phases and elements may have used any of our builds. Put on one zero, their energies agreed within 0.13 meV per atom in nine of ten, but about one magnetic run in fifty ended in another state."}, "notes": ["A learned potential took the relaxation's first steps, and DFT finished it. No distortion of lower symmetry was looked for, except any that an order of spins or orbitals brings, so the crystal may be unstable against one.", "The values with spin–orbit coupling rest on a further run, with no atom moved. All the others leave it out.", "The hull is built from a list of measured and predicted phases of these elements, in the same method. Most of those were relaxed by a learned potential and then loosely by DFT, which in a few left the potential's cell as it was.", "In our tests the cohesive energies of 22 transition metals missed by 0.4 eV per atom on average, and a compound carries its elements' errors in proportion.", "The states at the Fermi level are averaged over about 0.1 eV.", "A label such as Au1 counts that element's sites, in the structure's order.", "The formation energy is relative to double hcp La, fcc Cu, fcc Au and tetragonal In.", "Our list of phases has no other structure of this formula, so none was compared."], "structure": {"cell": {"a": 4.582, "c": 27.433}, "sites": [["La", "3a", 0, 0, 0], ["Cu", "3b", 0, 0, 0.5], ["Au", "6c", 0, 0, 0.1368], ["Au", "6c", 0, 0, 0.3976], ["In", "6c", 0, 0, 0.2399]], "relaxed_in": "r²SCAN", "before_relaxation": {"source": "a calculated one from the Alexandria database", "space_group": "R-3m", "cell": {"a": 4.664, "c": 27.131}, "sites": [["La", "3a", 0, 0, 0], ["Cu", "3b", 0, 0, 0.5], ["Au", "6c", 0, 0, 0.1358], ["Au", "6c", 0, 0, 0.396], ["In", "6c", 0, 0, 0.2415]]}}, "values": {"formation_energy_eV_per_atom": -0.453, "energy_above_hull_meV_per_atom": 62, "cohesive_energy_eV_per_atom": 3.74, "band_gap_eV": 0.0, "states_at_fermi_level_per_eV_per_atom": 0.35, "unenhanced_sommerfeld_coefficient_mJ_per_K2_per_mol_of_atoms": 0.82, "density_g_per_cm3": 12.18, "volume_Å3_per_atom": 20.78, "magnetic_order": "none", "formation_energy_with_spin_orbit_eV_per_atom": -0.458, "band_gap_with_spin_orbit_eV": 0.0, "states_at_fermi_level_with_spin_orbit_per_eV_per_atom": 0.36, "dimensions_of_bonding": 3, "is_polar": false, "nearest_neighbours_Å": {"Au–In": 2.76, "Cu–Au": 2.77, "La–Au": 3.18}, "neighbours": {"La": "6 Au at 3.18 Å and 6 In at 3.68 Å", "Cu": "8 Au (6 at 2.77 and 2 at 2.81 Å) [cube]", "Au1": "3 Cu at 2.77 Å, 4 In (1 at 2.83 and 3 at 2.90 Å) and 6 Au (3 at 3.11 and 3 at 3.31 Å)", "Au2": "3 In at 2.76 Å, 1 Cu at 2.81 Å, 3 La at 3.18 Å and 3 Au at 3.31 Å", "In": "7 Au (3 at 2.76, 1 at 2.83 and 3 at 2.90 Å), 3 Cu at 3.32 Å and 3 La at 3.68 Å"}, "lowest_mixture_of_other_formulas": [{"formula": "La4Au10In3", "space_group": "Cmce", "share_of_atoms": 0.336, "formation_energy_eV_per_atom": -0.781, "structure_is_by_analogy": true}, {"formula": "LaAu5In", "space_group": "P4/nmm", "share_of_atoms": 0.322, "formation_energy_eV_per_atom": -0.573, "structure_is_by_analogy": true}, {"formula": "AuIn2", "space_group": "Fm-3m", "share_of_atoms": 0.217, "formation_energy_eV_per_atom": -0.312, "structure_is_from": "the Materials Project"}, {"formula": "Cu", "share_of_atoms": 0.125}], "energy_above_that_mixture_meV_per_atom": 62}, "notes_on_the_results": {"notes": ["No lower state came from starting with parallel spins."]}, "run_times": {"relaxation_and_ground_state": ["The learned potential PET-MAD, first guess at the structure, which DFT may not use (8 atoms): 10 s on 4 vCPUs (AMD EPYC).", "r²SCAN single point, 5 runs (8 atoms): from 10 s (50 k-points, spin-polarised) to 20 s (578 k-points) on 4 vCPUs (AMD EPYC), summing to 70 s.", "r²SCAN relaxation (8 atoms, 256 k-points, 6 steps): 23 s on 4 vCPUs (AMD EPYC).", "r²SCAN relaxation (8 atoms, 578 k-points, 5 steps): 15 s on 16 vCPUs (AMD EPYC).", "r²SCAN single point with band energies (8 atoms, 338 k-points, bands at 154 k-points): 6 s on 16 vCPUs (AMD EPYC).", "r²SCAN single point with density of states (8 atoms, 196 k-points, 1,568-point k-mesh for the density of states): 9 s on 16 vCPUs (AMD EPYC).", "r²SCAN+SOC single point with density of states (8 atoms, 196 k-points, 1,568-point k-mesh for the density of states): 26 s on 16 vCPUs (AMD EPYC).", "Together these used 22 vCPU-minutes."]}}